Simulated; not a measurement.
{"formula": "CaRhIrO6", "space_group": "P-31c", "property": "magnetic ordering temperature, exchange couplings and magnons", "method": {"name": "r²SCAN linear response, with a classical Monte Carlo", "program": "The DFT code and UppASD 6.0.2"}, "notes": ["These values belong to the calculated collinear order, which may well not be the real one, and another order would have others.", "The spins are turned slightly, with all the electrons free to relax, and the energy is mapped on E = −Σ J e·e over pairs of unit vectors, so a positive J favours parallel spins.", "The model leaves out anisotropy, which can hold a collinear order against a small gain.", "The Curie–Weiss temperature is much rougher than an ordering temperature, and can have the wrong sign where couplings compete.", "A coupling's neighbours are the number of such pairs that an atom of its first site has, on average.", "The values leave out spin–orbit coupling.", "The remaining notes are on the crystal's structure and ground state.", "The magnetic orders were compared without spin–orbit coupling, which is strong on Rh and Ir, and can change which is lowest.", "r²SCAN can choose the wrong magnetic order, or give one to a crystal that really has none."], "caution": "Some of these results are doubtful; see the notes after them.", "values": {"neel_temperature_K": null, "mean_field_temperature_K": null, "curie_weiss_temperature_K": 39, "model_keeps_the_order": false, "magnon_bandwidth_meV": null, "mean_spins_with_what_they_induce_μB": {"Rh": 1.14, "Ir": 2.23}, "chief_couplings": [{"pair": "Rh–Ir", "distance_Å": 2.99, "neighbours": 2, "spins": "parallel", "J_meV": 49.7}, {"pair": "Rh–Ir", "distance_Å": 2.99, "neighbours": 1, "spins": "opposed", "J_meV": 22.8}, {"pair": "Rh–Ir", "distance_Å": 5.97, "neighbours": 2, "spins": "opposed", "J_meV": -28.8}, {"pair": "Rh–Ir", "distance_Å": 5.97, "neighbours": 1, "spins": "opposed", "J_meV": 0.0}, {"pair": "Rh–Ir", "distance_Å": 7.9, "neighbours": 2, "spins": "parallel", "J_meV": 6.9}, {"pair": "Rh–Ir", "distance_Å": 7.9, "neighbours": 4, "spins": "half opposed", "J_meV": 0.2}, {"pair": "Rh–Rh", "distance_Å": 5.17, "neighbours": 2, "spins": "parallel", "J_meV": -24.2}, {"pair": "Rh–Rh", "distance_Å": 5.17, "neighbours": 4, "spins": "opposed", "J_meV": -0.8}, {"pair": "Ir–Ir", "distance_Å": 5.17, "neighbours": 2, "spins": "parallel", "J_meV": -23.0}, {"pair": "Ir–Ir", "distance_Å": 5.17, "neighbours": 4, "spins": "opposed", "J_meV": -2.4}, {"pair": "Ir–Ir", "distance_Å": 5.78, "neighbours": 6, "spins": "67% opposed", "J_meV": {"from": -1.2, "to": -0.6}}, {"pair": "Ir–Ir", "distance_Å": 8.96, "neighbours": 4, "spins": "opposed", "J_meV": 5.7}, {"pair": "Ir–Ir", "distance_Å": 8.96, "neighbours": 2, "spins": "parallel", "J_meV": 0.0}, {"pair": "Ir–Ir", "distance_Å": 10.35, "neighbours": 2, "spins": "parallel", "J_meV": -5.4}, {"pair": "Ir–Ir", "distance_Å": 10.35, "neighbours": 4, "spins": "parallel", "J_meV": -0.1}]}, "structure": {"cell": {"a": 5.173, "c": 9.9}, "sites": [["Ca", "2b", 0, 0, 0], ["Rh", "2c", "1/3", "2/3", 0.25], ["Ir", "2d", "2/3", "1/3", 0.25], ["O", "12i", 0.0049, 0.3684, 0.644]], "relaxed_in": "r²SCAN", "starting_structure": "a calculated one from the Alexandria database"}, "ground_state": {"method": "r²SCAN", "program": "dft", "energy_above_hull_meV_per_atom": 38, "magnetic_order": "antiferromagnetic", "kind_of_order_is_decided_in_this_method": false}, "notes_on_the_results": {"notes": ["In this calculation it is an insulator, with a gap of 0.25 eV. That is judged on a k-mesh, between whose points so narrow a gap may close. The moment on O (0.30 μB) counts as induced, and not as a spin. Induced moments are by Hirshfeld's partitioning.", "All of one atom's couplings add up to: Rh +94.0, Ir +94.2 meV. In such a sum each counts as positive where it favours this order. The model fades them out between 7 and 14 Å, and each sum is of the faded ones, though the chief couplings are given whole. Pairs that the crystal's symmetry relates have different couplings in this order, which no Heisenberg model on a rigid lattice would give. One cause may be that the order strains the cell, so that the pairs' lengths differ from those listed by up to 0.10 Å. The couplings are therefore averaged, and then add up to: Rh +112, Ir +111 meV. In the model, parallel spins lie 44 meV per spin above this order, with the structure held.", "In the model this order is stable against every small turn, so no spiral, canting or other order lies lower. That is for the averaged couplings. With those that were calculated, a small turn lowers this order's energy markedly, so a canted state or another order may lie lower.", "In a classical Monte Carlo (UppASD) it orders at 158 K, against 431 K in mean field. In one direction its order has next to no stiffness, since its layers or chains are hardly coupled or since couplings cancel, and a lone layer or chain of such spins never quite orders. So the Monte Carlo's figure is only an estimate: the temperature at which the order spreads across the finite sample that was simulated, or across one of its layers. Whether and where the real crystal orders would depend on its anisotropy and on quantum fluctuations, which are left out. Couplings that oppose this order cancel 43% of those that favour it. The Monte Carlo's figure is sensitive to errors in that share.", "Magnons, by UppASD's linear spin-wave theory without anisotropy: their band is 296 meV wide, and long waves travel at 38 km/s in the fastest direction. The long waves' speed in the slowest direction couldn't be settled. The highest magnons lie above this calculation's gap of about 0.25 eV, though the theory assumes that they lie far below the electrons' own excitations. So their bandwidth may be far too high.", "Since the couplings that were calculated leave this order far from stable, neither its ordering temperatures nor its magnons count as values.", "The response is on a k-mesh of 64 points, with a smearing of 0.05 eV.", "With the same couplings, quantum spins that all had one S would have mean-field and Curie–Weiss temperatures (S + 1)/S times as large as these classical ones. But the model's moments differ in size, and if the real spins do too, no such factor holds.", "The remaining notes are on the crystal's structure and ground state.", "The magnetic order is undecided, since the states that were compared may fill their orbitals differently.", "In its magnetic order, a distortion strains the crystal by up to 1.1% and shifts atoms by up to 0.02 Å, which is averaged out in the structure that is given.", "The ground state's band edges weren't searched for again with spin–orbit coupling, so its gap with that may be too wide.", "Without a U, the gap in r²SCAN of a compound with moments on an open d shell can be several times too narrow."]}, "run_times": {"this_property": ["r²SCAN single point (36 atoms, 45 k-points, spin-polarised, light settings): 12 s on 16 vCPUs (AMD EPYC).", "r²SCAN single point with exchange couplings (36 atoms, 64 k-points, spin-polarised): 21 min on 16 vCPUs (Intel Xeon).", "UppASD, classical Heisenberg Monte Carlo temperature scan with the model's ground state and spin waves (8 spins and 788 couplings per cell, supercells of some thousands of spins): 6.0 min on 2 vCPUs (AMD EPYC).", "Together these used 5.9 vCPU-hours."]}}